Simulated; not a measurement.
{"formula": "Cs2(N3)Br", "space_group": "P4/mbm", "property": "phonon spectrum", "method": {"name": "harmonic phonons by finite displacements in r²SCAN+rVV10", "program": "The DFT code for the forces and phonopy 4.13 for the interpolation, with our own scripts for the force constants and sums", "known_error": "In our tests of r²SCAN on insulators without moments, the highest optical frequency at Γ, without any longitudinal shift, was typically 1.3% from the measured one (91 crystals) and the entropy at 298 K 1.2% (62), with nine in ten within about 6 and 4%, but one soft polar mode was 30% too low."}, "notes": ["The force constants are from frozen waves at 10 distinct wavevectors, on a superlattice that is at least 24 Å across.", "The LO–TO splitting is from Born charges and ε∞ found by perturbation theory with r²SCAN.", "The optical frequencies at Γ are without the shift of the longitudinal modes.", "The sums over the modes are given whether or not the crystal survives to each temperature, and leave out anharmonicity and thermal expansion.", "An instability between the calculated wavevectors could be missed, as could a weak one to a uniform strain.", "The Debye temperature is that of a Debye spectrum with the same mean frequency, and can lie far from the usual one, which rests on the sound waves.", "The dispersion's lines are in the reciprocal axes of the conventional cell, and run from Γ up to the wave that doubles the primitive cell. A point with * is interpolated, which is least sure for the lowest branches, and can make a real mode imaginary. At ζ = 0 the longitudinal modes have their shift for that direction.", "The remaining notes are on the crystal's structure and ground state.", "r²SCAN makes azides too stable beside N₂. So an azide can seem stable though the real one would release energy by giving off N₂.", "The gap in r²SCAN+rVV10 is typically 20 to 30% too narrow, by our tests."], "values": {"has_imaginary_modes": false, "highest_frequency_cm-1": 2125, "optical_frequencies_at_gamma_cm-1": [44, 44, 51, 51, 51, 56, 56, 63, 71, 73, 73, 77, 85, 85, 90, 98, 98, 123, 144, 148, 148, 149, 149, 162, 209, 658, 658, 658, 658, 1361, 1362, 2098, 2098], "highest_longitudinal_frequency_at_gamma_cm-1": 2125, "frequencies_at_zone_boundary_cm-1": {"Z": [30, 30, 31, 31, 49, 49, 53, 56, 58, 58, 60, 64, 67, 75, 75, 84, 84, 98, 98, 104, 123, 147, 147, 149, 149, 162, 174, 206, 658, 658, 658, 659, 1361, 1362, 2098, 2098], "X": [38, 38, 38, 38, 48, 48, 52, 52, 62, 62, 69, 69, 70, 70, 80, 80, 86, 86, 108, 108, 129, 129, 144, 144, 155, 155, 190, 190, 658, 658, 658, 658, 1362, 1362, 2114, 2114], "A": [40, 40, 49, 49, 54, 54, 55, 55, 58, 58, 60, 60, 66, 66, 78, 78, 87, 87, 97, 97, 127, 127, 152, 152, 163, 163, 176, 176, 658, 658, 658, 658, 1362, 1362, 2119, 2119], "M": [41, 41, 42, 42, 45, 45, 47, 47, 63, 63, 66, 66, 69, 69, 80, 80, 90, 90, 98, 98, 127, 127, 154, 154, 161, 161, 177, 177, 658, 658, 658, 658, 1362, 1362, 2119, 2119], "R": [41, 41, 44, 44, 47, 47, 47, 47, 67, 67, 68, 68, 75, 75, 80, 80, 81, 81, 106, 106, 130, 130, 144, 144, 158, 158, 186, 186, 658, 658, 658, 658, 1362, 1362, 2111, 2111]}, "dispersion_cm-1": {"(ζ, 0, 0)": {"ζ = 0": [0, 0, 0, 44, 44, 51, 51, 51, 56, 56, 63, 71, 73, 77, 78, 85, 85, 90, 98, 122, 123, 144, 148, 148, 149, 160, 162, 209, 658, 658, 658, 658, 1361, 1362, 2098, 2125], "ζ = 1/4*": [21, 21, 36, 43, 46, 48, 50, 53, 55, 59, 66, 70, 75, 76, 76, 83, 83, 90, 101, 115, 124, 135, 147, 150, 150, 154, 174, 203, 658, 658, 658, 659, 1361, 1362, 2105, 2121], "ζ = 1/2": [38, 38, 38, 38, 48, 48, 52, 52, 62, 62, 69, 69, 70, 70, 80, 80, 86, 86, 108, 108, 129, 129, 144, 144, 155, 155, 190, 190, 658, 658, 658, 658, 1362, 1362, 2114, 2114]}, "(ζ, ζ, 0)": {"ζ = 0": [0, 0, 0, 44, 44, 51, 51, 51, 56, 56, 63, 71, 73, 77, 78, 85, 85, 90, 98, 122, 123, 144, 148, 148, 149, 160, 162, 209, 658, 658, 658, 658, 1361, 1362, 2098, 2125], "ζ = 1/4": [27, 29, 43, 45, 48, 49, 50, 51, 54, 63, 67, 67, 71, 73, 73, 80, 87, 93, 98, 113, 125, 132, 147, 153, 156, 157, 171, 196, 658, 658, 658, 658, 1361, 1362, 2108, 2122], "ζ = 1/2": [41, 41, 42, 42, 45, 45, 47, 47, 63, 63, 66, 66, 69, 69, 80, 80, 90, 90, 98, 98, 127, 127, 154, 154, 161, 161, 177, 177, 658, 658, 658, 658, 1362, 1362, 2119, 2119]}, "(0, 0, ζ)": {"ζ = 0": [0, 0, 0, 44, 44, 51, 51, 51, 56, 56, 63, 71, 73, 73, 85, 85, 90, 93, 98, 98, 123, 148, 148, 149, 149, 162, 174, 209, 658, 658, 658, 659, 1361, 1362, 2098, 2098], "ζ = 1/4*": [16, 16, 28, 41, 41, 50, 50, 55, 57, 57, 64, 69, 74, 74, 76, 84, 84, 99, 99, 101, 123, 147, 147, 149, 149, 162, 174, 207, 658, 658, 658, 659, 1361, 1362, 2098, 2098], "ζ = 1/2": [30, 30, 31, 31, 49, 49, 53, 56, 58, 58, 60, 64, 67, 75, 75, 84, 84, 98, 98, 104, 123, 147, 147, 149, 149, 162, 174, 206, 658, 658, 658, 659, 1361, 1362, 2098, 2098]}}, "density_of_states": {"bin_width_cm-1": 200, "percent_of_modes": [77, 1, 0, 11, 0, 0, 6, 0, 0, 0, 6]}, "mean_frequency_cm-1": 336, "mean_frequency_by_element_cm-1": {"Cs": 59, "N": 610, "Br": 71}, "debye_temperature_of_the_mean_frequency_K": 645, "widest_gap_cm-1": 736, "branch_groups": [{"branches": 28, "range_cm-1": [0, 209], "kinetic_energy_percent": {"Cs": 43, "N": 36, "Br": 21}}, {"branches": 4, "range_cm-1": [658, 659], "kinetic_energy_percent": {"N": 100}}, {"branches": 2, "range_cm-1": [1361, 1362], "kinetic_energy_percent": {"N": 100}}, {"branches": 2, "range_cm-1": [2098, 2125], "kinetic_energy_percent": {"N": 100}}], "zero_point_energy_meV_per_atom": 62.5, "vibrational_free_energy_meV_per_atom": {"50 K": 61, "100 K": 54, "200 K": 28, "298 K": -8, "600 K": -155, "1000 K": -405}, "vibrational_entropy_J_per_K_mol_atoms": {"50 K": 8.5, "100 K": 18.5, "200 K": 30.9, "298 K": 38.8, "600 K": 53.8, "1000 K": 65.6}, "isochoric_heat_capacity_J_per_K_mol_atoms": {"50 K": 11.8, "100 K": 16.6, "200 K": 19.1, "298 K": 20.4, "600 K": 22.4, "1000 K": 23.6}, "isochoric_specific_heat_at_298_K_J_per_g_K": 0.315, "mean_on_site_force_constant_N_per_m": {"Cs": 32, "N": 668, "Br": 25}, "rms_displacement_along_one_axis_at_298_K_Å": {"Cs": 0.156, "N": 0.164, "Br": 0.16}, "rms_displacement_along_one_axis_at_0_K_Å": {"Cs": 0.05, "N": 0.078, "Br": 0.057}, "rms_displacement_by_axis_at_298_K_Å": {"Cs": {"c": 0.146, "perpendicular to c": 0.161}, "N": {"c": 0.177, "perpendicular to c": 0.157}, "Br": {"c": 0.17, "perpendicular to c": 0.155}}}, "structure": {"cell": {"a": 6.266, "c": 8.15}, "sites": [["Cs", "4e", 0, 0, 0.2462], ["N", "2c", 0, 0.5, 0.5], ["N", "4h", 0.1329, 0.6329, 0.5], ["Br", "2d", 0, 0.5, 0]], "relaxed_in": "r²SCAN+rVV10", "starting_structure": "a calculated one from the Materials Cloud three-dimensional crystals database, as copied in the data set Massive Atomic Diversity"}, "ground_state": {"method": "r²SCAN+rVV10", "program": "dft", "energy_above_hull_meV_per_atom": 0, "magnetic_order": "none"}, "notes_on_the_results": {"notes": ["The zone's boundary is listed only where a wave doubles the cell. The softest mode there has 71% of its kinetic energy on Cs and 28% on Br, and moves the atoms mostly perpendicular to c. Br moves furthest."]}, "run_times": {"this_property": ["r²SCAN+rVV10 single point, 9 runs (12 atoms, 32 k-points): 11 to 17 s each on 4 vCPUs, summing to 2.2 min.", "r²SCAN+rVV10 single point, 51 runs: from 9 s (24 atoms, 16 k-points) to 22 s (48 atoms, 8 k-points) on 16 vCPUs (AMD EPYC), summing to 12 min.", "r²SCAN DFPT permittivity and Born charges with their ground state (12 atoms, 36 k-points, further k-points of its own for the field's response): 10 s on 16 vCPUs (AMD EPYC).", "phonopy, phonon spectrum and thermal properties from given force constants (12 atoms): 3 s on 4 vCPUs (AMD EPYC).", "phonopy, phonon density of states from given force constants (12 atoms): 3 s on 4 vCPUs (AMD EPYC).", "phonopy, phonon dispersion from given force constants (12 atoms): 2 s on 4 vCPUs (AMD EPYC).", "Together these used 3.4 vCPU-hours."]}}